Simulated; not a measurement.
{"property": "XPS core-level shifts at a defect", "host": "α-Al₂O₃", "formula": "Al2O3", "space_group": "R-3c", "defect": "Hf on a site of Al next to Y on a site of Al", "symbol": "Hf_Al–Y_Al(-1)", "charge": -1, "series": ["Core-level shifts of Y in α-Al₂O₃", "Core-level shifts of Hf in α-Al₂O₃", "Core-level shifts of the host's atoms around a guest on a site of Al next to Y on a site of Al in α-Al₂O₃"], "method": "Every value is calculated by DFT, and not measured, in the plane-wave PAW program VASP 6.6.1. The cell has 190 sites, on a lattice from r²SCAN in our DFT code, with one mean-value k-point, a cutoff of 410 eV and the PAW files Al_GW, Hf_sv_GW, O and Y_sv. The start is the lowest state of this charge in an earlier search of many sites, shapes and spins, in r²SCAN and HSE06. Its relaxation is in the meta-GGA r²SCAN, as a closed shell. That state's bonds, charges and core levels are used to choose at most three atoms, within 5.5 Å of the defect. On that structure, r²SCAN, the screened hybrid HSE06 and the GGA PBEsol give each one's binding energy as the difference of two total energies (ΔSCF), without and with a whole core hole. Its electron leaves the cell, the valence electrons relax, and the atoms and the other core electrons are held. The hole has no spin, and there is no spin–orbit coupling. Such an energy holds a constant of the PAW file, so only its shift is given, from a reference in the same supercell. Our own code aligns each cell with the perfect one by its far atoms' core levels, and takes out the potential of a charged defect's images, as Kumagai and Oba's point charges (Phys. Rev. B 89, 195205) in the crystal's calculated static permittivity. Bader charges are from critic2, with the smooth valence density summed in the whole density's basins, so they can differ from all-electron ones. The warm-ups start from neutral atoms' density, which in a charged cell draws a harmless warning from VASP's mixer (BRMIX).", "definitions": "A positive shift is to a higher binding energy. It's that between two peaks of one sample, with one Fermi level, in the limit of few defects. A defect that moves the Fermi level also moves all the peaks together, which isn't counted. A charged defect's own potential is counted, with no screening by free carriers or by a nearby defect of the other sign. The initial-state part is from the Kohn–Sham core level in the ground state, and the screening part is the rest, which is negative where the electrons screen the hole better than at the reference. The final state is the one that an SCF with a closed shell reached, and there are no satellites, widths or intensities. Few atoms lie beside a dilute defect, so a shift doesn't show that its peak could be seen. A small v is a vacancy.", "lab_check": "This method missed its lab check, whose mark was a mean miss of 25%. On 36 shifts of a host's atom with one or two known bonds changed, r²SCAN's mean miss was 0.63 eV, or 56% of the measured shifts' mean size (59% in HSE06 and 52% in PBEsol). Of the 34 that were measured at 0.3 eV or more, it gave 33 the right sign and 1 almost no shift, but it gave the smaller shift of Si–H in silicon the wrong sign. All are lines of O, C, Si, Ge or As, so no metal's line was checked, and none was measured at a lone defect in a bulk crystal. They are of the same bond at a surface, at an interface or in a film, where its strain, screening and charge differ. Our shift was too large in 13 of the 14 where our defect was charged (mostly O–H), and too small in 15 of the 22 where it was neutral. On 6 shifts between two forms of a guest, mostly in heavily doped or implanted samples, r²SCAN's mean miss was 2.55 eV (89%), with every sign right. Most of that miss is from two shifts in SiO₂ between forms of opposite charge, which it made about 2.5 times too large.", "known_error": "In our tests in r²SCAN, a cell about twice as large moved 35 shifts at 16 charged defects by a mean 0.02 eV (1.5% of their mean size) and at most 0.08, and 12 shifts at 6 neutral ones by a mean 0.04 eV (6%) and at most 0.15, at a deep defect in silicon. A cutoff of 600 eV with harder PAW files for the light elements moved 20 shifts by a mean 0.01 eV (0.7%). Like atoms' core levels in the perfect cells differ by up to 0.04 eV, and mostly by under 0.01, so a shift of under 0.1 eV means little. Searching 61 defects again, with three times the random moves, found a lower state at 7 of their 183 stable charges (4%).", "notes": ["In our tests on a few gas molecules, this PAW file for Hf, with its frozen core, made Hf 4f shifts from the HfO₂ molecule's line about 0.3 eV (19%) larger than all-electron ΔSCF's in PySCF."], "lines": [{"line": "Y 3d", "atom": "Y1", "which": "the defect's own Y", "neighbours_in_r²SCAN": "6 O at 2.08 to 2.36 Å", "Bader_charge_in_r²SCAN_e": 1.98, "against": "the line of Y_Al(0) in the same crystal", "shift_eV": {"r²SCAN": -1.83, "HSE06": -1.85, "PBEsol": -1.72}, "agreement_between_methods": "The three methods agree on the sign. They span 0.13 eV, or 7% of their mean size.", "parts_in_r²SCAN_eV": {"initial_state": -1.14, "screening": -0.69}, "alignment_and_images_included_in_r²SCAN_eV": -0.24, "reference_sites_in_r²SCAN": [{"neighbours": "6 O at 2.06 to 2.29 Å", "Bader_charge_e": 2.17}]}, {"line": "Hf 4f", "atom": "Hf2", "which": "the defect's own Hf", "neighbours_in_r²SCAN": "6 O at 1.96 to 2.29 Å", "Bader_charge_in_r²SCAN_e": 1.7, "against": "the line of Hf_Al(+1) in the same crystal", "shift_eV": {"r²SCAN": -3.26, "HSE06": -3.32, "PBEsol": -2.97}, "agreement_between_methods": "The three methods agree on the sign. They span 0.35 eV, or 11% of their mean size.", "parts_in_r²SCAN_eV": {"initial_state": -2.69, "screening": -0.57}, "alignment_and_images_included_in_r²SCAN_eV": -0.64, "reference_sites_in_r²SCAN": [{"neighbours": "6 O at 1.97 to 2.12 Å", "Bader_charge_e": 2.6}]}, {"line": "O 1s", "atom": "O4", "which": "the O whose bonds the defect changes most, or one of several such, which is on or near a site of its own, 2.0 Å from the nearest part of the defect", "neighbours_in_r²SCAN": "2 Al at 1.80 to 2.02 Å, 1 Hf at 2.05 Å and 1 Y at 2.09 Å", "Bader_charge_in_r²SCAN_e": -1.51, "against": "the line of O in the perfect crystal", "shift_eV": {"r²SCAN": -1.13, "HSE06": -1.08, "PBEsol": -1.04}, "agreement_between_methods": "The three methods agree on the sign. They span 0.09 eV, or 8% of their mean size.", "parts_in_r²SCAN_eV": {"initial_state": -0.77, "screening": -0.36}, "alignment_and_images_included_in_r²SCAN_eV": -0.22, "reference_sites_in_r²SCAN": [{"neighbours": "4 Al at 1.86 to 1.97 Å", "Bader_charge_e": -1.67}]}], "structure_in_r²SCAN": {"shape": "One Y lies 0.37 Å from a 6-fold site of Al, with 6 O at 2.08 to 2.36 Å. One Hf lies on a 6-fold site of Al, with 6 O at 1.96 to 2.29 Å. Those two atoms are 3.13 Å apart. Of the host's other atoms, these have drawn apart: Al–O from 1.97 to 2.61 Å.", "largest_force_eV_per_Å": 0.03, "triplet_above_the_closed_shell_at_this_structure_and_k_point_eV": 1.19, "nearest_and_most_shifted_atoms": {"columns": "atom, x, y and z (Å from the defect's middle), Bader charge (e), and initial-state shift (eV; Al 2p, Hf 4f, O 1s and Y 3d) from its own site in the perfect crystal, or for one of the defect's own atoms from its reference", "rows": ["Y1 0.031 -1.272 -0.912 +1.98 -1.14", "Hf2 -0.031 1.272 0.912 +1.70 -2.69", "O3 -0.697 0.107 2.341 -1.54 -1.47", "O4 1.149 0.452 -0.548 -1.51 -0.77", "O5 -1.992 -1.567 -0.501 -1.64 -1.00", "O6 -0.753 3.040 1.751 -1.59 -0.39", "O7 1.156 -2.960 -0.386 -1.61 -0.67", "O8 -1.449 1.576 -0.630 -1.61 -0.74", "O9 1.891 1.269 1.804 -1.60 -0.44", "O10 0.798 2.839 -0.541 -1.62 -0.69", "O11 -0.655 0.041 -2.675 -1.63 -0.57", "O12 -0.735 -2.634 -2.670 -1.64 -0.70", "O13 1.606 -1.362 -2.665 -1.64 -0.70", "Al14 -2.307 0.024 0.293 +2.32 -1.00", "Al15 0.077 1.551 -1.866 +2.50 -0.30", "Al16 2.608 0.078 0.433 +2.51 -0.40", "O17 -3.895 -2.798 -0.469 -1.66 -0.73"]}, "references": {"Hf_Al(+1)": "One Hf lies on a 6-fold site of Al, with 6 O at 1.97 to 2.12 Å.", "Y_Al(0)": "One Y lies 0.32 Å from a 6-fold site of Al, with 6 O at 2.06 to 2.29 Å."}, "primitive_cell_Å": ["-4.7596 0.0000 0.0000", "2.3798 -4.1219 0.0000", "-2.3798 1.3740 4.3321"], "supercell_matrix": [[-2, -3, -1], [0, 2, -1], [3, 0, -1]], "nearest_image_Å": 12.7}, "run_times": ["r²SCAN relaxation in VASP, with core levels and a triplet's single point, 3 runs (190 atoms): 558 to 878 s each on 16 vCPUs (AMD EPYC).", "r²SCAN relaxation of the perfect cell in VASP, with core levels and Bader charges (190 atoms): 284 s on 16 vCPUs (AMD EPYC).", "r²SCAN single point in VASP, and its Bader charges in critic2, 4 runs (190 atoms): 155 to 267 s each on 16 vCPUs (AMD EPYC, Intel Xeon).", "r²SCAN single points without a core hole and with each, in VASP, from a semilocal warm-up, 4 runs (190 atoms): 305 to 1,026 s each on 16 vCPUs (AMD EPYC, Intel Xeon).", "HSE06 single point without a core hole, in VASP, from a semilocal warm-up, 4 runs (190 atoms): 874 to 1,500 s each on 16 vCPUs (AMD EPYC, Intel Xeon).", "HSE06 single point with a core hole, in VASP, from a semilocal warm-up, 6 runs (190 atoms): 1,090 to 1,779 s each on 16 vCPUs (AMD EPYC).", "PBEsol single points without a core hole and with each, in VASP, from a semilocal warm-up, 4 runs (190 atoms): 247 to 724 s each on 16 vCPUs (AMD EPYC, Intel Xeon).", "PBEsol single point without a core hole, in VASP, from a semilocal warm-up (190 atoms): 63 s on 16 vCPUs (Intel Xeon)."]}